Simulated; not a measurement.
{"formula": "BaCu2Se2", "space_group": "Pnma", "property": "pair of antisites", "of": {"defect": "Ba and Cu on each other's sites", "ends_as": "another defect, in which an exchanged atom lies far from the site that it was given", "charge": 0}, "method": {"name": "r²SCAN supercell, relaxed in a fixed cell", "program": "dft", "known_error": "It wasn't checked against measurement; in our tests larger cells changed it by up to 0.52 eV, and may change it by more where the two atoms aren't neighbours or leave their sites."}, "notes": ["Two nearby atoms of unlike elements, from among Ba and Cu, were exchanged in a supercell of 60 atoms that repeats every 10.5 Å, and all atoms were relaxed in the fixed cell.", "Only the neutral defect was calculated, though in a crystal with a gap a charged one may cost less.", "An element's sites are numbered in the order in which the structure lists them.", "The remaining notes are on the crystal's structure and ground state.", "r²SCAN puts Cu's and Ag's filled d levels too high, so such a compound's gap is typically 0.6 to 1.1 eV too narrow, and can close."], "caution": "Some of these results are doubtful; see the notes after them.", "values": {"energy_to_exchange_two_nearby_atoms_eV": 3.46}, "structure": {"cell": {"a": 9.576, "b": 4.198, "c": 10.783}, "sites": [["Ba", "4c", 0.2414, 0.25, 0.1772], ["Cu", "4c", 0.0555, 0.25, 0.8885], ["Cu", "4c", 0.0783, 0.25, 0.4572], ["Se", "4c", 0.341, 0.25, 0.4608], ["Se", "4c", 0.4788, 0.25, 0.8309]], "relaxed_in": "r²SCAN", "starting_structure": "a measured one from the Crystallography Open Database"}, "ground_state": {"method": "r²SCAN", "program": "dft", "energy_above_hull_meV_per_atom": 1, "magnetic_order": "none"}, "notes_on_the_results": {"notes": ["The cheapest pair that stays exchanged is Ba–Cu1 (5.52 Å), whose exchange takes 3.46 eV.", "The exchanged Cu ends 1.3 Å from the site that it was given, so the energy is that of what the swap turns into, and not of a plain pair of antisites. The distances that shorten by 0.4 Å or more, to under 3.6 Å, are 2 Cu–Cu from 3.63 to 2.58 Å, 2 Cu–Se from 3.22 to 2.45 Å, 1 Cu–Se from 3.40 to 2.48 Å, 2 Ba–Cu from 4.18 to 3.51 Å, 1 Cu–Se from 4.89 to 2.61 Å, 1 Cu–Cu from 3.54 to 2.76 Å and 5 more, which may include new bonds. In all, 2 Cu, 1 Ba and 1 Se move by 0.8 to 1.6 Å.", "The crystal's gap in r²SCAN is 0.99 eV, and the swap leaves no level deep in it, and no free electrons or holes.", "One Cu lies 7.4 Å away, about as far as the supercell reaches, yet its bond to one Se, which is 4.9 Å from the defect, goes from 2.56 to 2.70 Å. So the distortion may be that of the defect and its copies together, and a lone one's may differ. A learned potential (PET-OMat) gave DFT its first guesses. It also pushed the atoms around this pair to look for other minima, and the lowest that it reached in that way led DFT to the form that counts. Also relaxed: Ba–Cu2 (5.41 Å) from its first guess, 0.04 eV higher; Ba–Cu2 (5.41 Å) from a pushed guess, 0.06 eV higher; Ba–Cu1 (5.52 Å) from its first guess, 0.08 eV higher; Ba–Cu2 (5.40 Å) from its first guess, 0.22 eV higher; Ba–Cu2 (5.49 Å) from its first guess, 0.27 eV higher; Ba–Cu2 (5.49 Å) from a pushed guess, 0.38 eV higher; Ba–Cu2 (5.40 Å) from a pushed guess, 0.54 eV higher; Ba–Cu1 (5.57 Å), 1.08 eV higher. Ba–Cu2 (3.61 Å), Ba–Cu2 (3.40 Å), Ba–Cu2 (3.54 Å), Ba–Cu1 (3.66 Å), Ba–Cu1 (3.60 Å) and Ba–Cu1 (3.59 Å) don't count, since on relaxing one of the two atoms goes back to its own site. But the exchange of Ba–Cu2 (3.61 Å) then leaves another defect, with an atom of Cu 2.3 Å from the nearest Cu site. That takes only about 0.7 eV, on the relaxation's k-points and with no further check, so the crystal may disorder more easily than its swap suggests.", "The remaining notes are on the crystal's structure and ground state.", "An estimate puts this formula's other structure higher. It rests on a stored DFT result in the DFT code's r²SCAN+D3, shifted by a fit to the scale of the DFT code's r²SCAN. Only the shift depends on a structure that a learned potential relaxed."]}, "run_times": {"this_property": ["The learned potential PET-OMat, relaxations of a supercell with an antisite pair, 2 runs (60 atoms): 42 s (6 defect positions) and 93 s (5 defect positions) on 16 vCPUs (Intel Xeon).", "r²SCAN relaxation in a fixed cell, 16 runs (60 atoms, 8 k-points): from 31 s (5 steps) to 5.0 min (24 steps) on 16 vCPUs, summing to 39 min.", "r²SCAN single point, 34 runs (60 atoms): from 37 s to 2.5 min (both of those: 8 k-points, spin-polarised) on 16 vCPUs, summing to 46 min.", "r²SCAN single point, 2 runs (20 atoms): 13 s (24 k-points) and 45 s (108 k-points) on 4 vCPUs (AMD EPYC).", "Together these used 23 vCPU-hours.", "Its runs, timed or not, include those on the perfect crystal."]}}